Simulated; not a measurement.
{"material": "amorphous SiO₂/largely crystalline HfO₂ with an oxide layer of 50% Be and 50% Nb, at 10.9×10¹⁴ cations/cm²", "family": "thinner and thicker dipole layers between amorphous silica and largely crystalline hafnia", "design": {"dopant": "Nb", "codopant": "Be", "share": 50, "cations": 12}, "added_cations_1e14_per_cm2": {"Be": 5.44, "Nb": 5.44}, "method": "Learned potentials made this structure. NEP89 quenched the two films, and PET-MAD relaxed them, and then, with every mass set to 25 u, melted the middle of the stack at 5000 K, held it at 3200 K for 4.5 ps, cooled it to 1400 K in 9 ps and then to 100 K, and relaxed it. r²SCAN at 500 eV (PAW, Γ point, dipole correction) then relaxed it for up to 12 steps, towards 0.12 eV/Å. Atoms tagged 0 stayed where the potentials put them, and those tagged 2 moved as one body. The undoped stacks' and crystalline oxides' values were calculated beforehand in the DFT code, with the same PAW files. A threshold shift is the vacuum step of a blank, which is the same stack with a layer of HfO₂, less this stack's. The blank's layer has as many cations as this one. What HSE06 adds to the blank is taken from a blank with eight. No cell was tested for whether bonds still join the silica to the hafnia.", "check_against_measurements": "At this dose the method failed its check. With La, Al and Y, mean shifts from the blank were 0.37 V off, where predicting no shift gives 0.29, though the three came out in the measured order. From the stack with no layer, which wasn't the check's zero, they were 0.20 V off. The measured values were interpolated or scaled from other doses, and the other elements and quantities are unchecked at this one. No measured shift was compared for Be. No measured shift was compared for Nb.", "limits": "There is no silicon channel, gate metal or fixed charge, and the layer was put at the interface by hand. The potentials have no explicit long-range electrostatics. PET-MAD's energies favour large dipoles more than r²SCAN's do, so it probably exaggerates differences between layers. The slab's free faces can set its gap. The melt's height is fixed by an assumed volume for each oxide, which the added thickness mostly repeats.", "note": "This is one small glass. Its step scatters from glass to glass by 0.6 to 1.2 V, depending on the layer, so only the mean of many is a prediction. A state's shares are as the DFT code divides it among the atoms, and another division would give other shares.", "zero_of_the_shifts": "The blank only adds HfO₂ to HfO₂, which should shift nothing, yet its vacuum step lies 0.41 ± 0.05 V from that of the stack with no layer, for an unknown cause. So the zero of these shifts is unsure by about that much, and those from the blank were mostly more negative than the measured ones. This layer's mean shift is negative from the blank and positive from the stack with no layer, so the calculation doesn't show which way it moves a threshold.", "threshold_shift_of_all_cells_V": {"mean": -0.128, "standard_error": 0.07, "cells": 126, "mean_from_the_stack_with_no_layer": 0.292}, "r2SCAN": {"vacuum_step_hafnia_less_silica_eV": -2.007, "slab_gap_eV": 3.016, "highest_filled_state_shares": {"O": 0.93, "Si": 0.0, "Hf": 0.05, "Nb": 0.01, "Be": 0.02}, "lowest_empty_state_shares": {"O": 0.34, "Si": 0.0, "Hf": 0.05, "Nb": 0.61, "Be": 0.0}, "threshold_shift_V": 0.252, "largest_force_left_eV_per_angstrom": 0.117, "dopants": {"Be": {"effective_coordination_number": 3.37, "oxygen_bond_angstrom": 1.593, "share_of_its_oxygens_on_Si": 0.24, "share_of_its_oxygens_on_Hf": 0.57}, "Nb": {"effective_coordination_number": 4.61, "oxygen_bond_angstrom": 1.911, "share_of_its_oxygens_on_Si": 0.2, "share_of_its_oxygens_on_Hf": 0.52}}, "Si_O_Si_bridges": 44, "oxygens_on_one_Si": 8, "O_O_bonds": 0}, "structure_from_the_learned_potentials": {"cell_angstrom": [10.5, 10.5, 30.0], "elements": "O Si O Si O O O O O O Si O Si O O O O Si O Si O O O Si O O Si O O O O Si Si Si O O Si O Si O O O O O O O Si Si Si O Si O Si Si O Si O O O O Si O Si Si O O O O O O Si O O Hf O O Hf Hf Hf Hf O Hf O O Hf O Hf Hf Hf Hf O Hf O O O Hf O O Hf Hf O O O O O O O O O O O Hf Hf O O O O O Hf O Hf Hf O Hf Hf O O O Hf O O O O O O O Hf O O O O O O O O O Nb O O O O Nb O Nb O Be O O O Be Be O O O Nb Nb O O O Nb Be Be O Be O O O", "tags": "011100111010010010100100011001100000111000110001110100000111101111111011211212222112122221111221122112222122121211212221211211122221121111121211111111111111111111111111111111111", "positions_angstrom": [[3.092, 1.121, 7.717], [0.16, 8.578, 11.736], [5.264, 6.111, 9.969], [5.752, 9.355, 10.914], [2.183, 6.984, 5.926], [3.866, 6.94, 7.966], [1.788, 2.196, 9.728], [10.155, 7.725, 10.464], [4.204, 2.413, 10.94], [9.058, 6.115, 8.635], [2.664, 9.808, 10.912], [5.565, 9.463, 7.559], [1.804, 0.98, 8.682], [0.354, 5.252, 10.417], [3.583, 2.873, 5.903], [0.832, 9.074, 6.564], [8.814, 1.487, 10.556], [8.568, 6.41, 7.125], [1.924, 10.085, 9.505], [7.041, 9.083, 8.12], [3.903, 4.361, 8.2], [2.43, 5.805, 15.262], [1.005, 6.893, 8.237], [4.42, 4.039, 6.686], [9.868, 6.897, 6.235], [6.094, 8.048, 11.781], [5.704, 1.873, 11.173], [9.535, 0.22, 5.556], [8.294, 2.97, 8.185], [2.535, 0.709, 11.776], [3.277, 8.508, 13.723], [8.001, 0.454, 6.089], [0.483, 0.132, 6.291], [3.167, 1.306, 6.112], [6.786, 10.088, 5.351], [8.024, 4.979, 6.502], [1.736, 5.09, 11.278], [6.498, 5.534, 12.188], [7.305, 4.179, 12.05], [7.524, 7.674, 7.366], [7.779, 2.079, 5.91], [0.487, 0.898, 7.738], [6.839, 9.18, 9.705], [4.113, 4.624, 17.065], [7.997, 10.326, 7.618], [5.934, 3.531, 6.892], [3.774, 6.914, 6.322], [7.973, 2.619, 9.734], [2.62, 2.225, 11.123], [1.848, 8.559, 11.651], [7.532, 3.424, 6.834], [4.06, 6.522, 12.299], [3.947, 5.738, 9.073], [5.308, 9.598, 5.962], [4.627, 8.132, 5.61], [0.841, 7.464, 6.713], [4.285, 0.281, 5.544], [6.436, 2.085, 9.744], [4.147, 9.28, 10.574], [10.261, 10.12, 11.566], [9.298, 0.86, 12.001], [4.343, 5.45, 5.858], [10.42, 6.483, 9.432], [5.438, 6.563, 11.556], [8.035, 3.994, 10.613], [1.686, 5.992, 12.668], [2.046, 3.575, 11.823], [2.771, 5.602, 10.158], [8.29, 0.406, 13.143], [1.712, 0.873, 5.479], [10.157, 8.152, 14.806], [5.858, 0.32, 11.603], [3.703, 3.115, 22.642], [8.538, 6.592, 20.37], [10.237, 7.903, 20.34], [8.904, 8.361, 24.597], [1.265, 6.55, 20.086], [10.201, 3.11, 24.225], [2.289, 8.362, 23.124], [4.953, 3.11, 24.227], [6.424, 10.11, 22.835], [4.757, 0.937, 17.768], [6.678, 1.36, 18.639], [8.953, 6.61, 22.639], [6.514, 10.182, 20.162], [8.903, 1.363, 24.597], [10.2, 6.61, 24.225], [10.202, 10.109, 24.226], [7.538, 1.36, 23.121], [9.786, 3.321, 20.602], [2.425, 8.059, 20.937], [3.292, 3.264, 20.421], [5.003, 8.664, 20.709], [8.953, 10.109, 22.64], [3.655, 8.363, 24.6], [1.177, 0.405, 17.658], [7.586, 0.34, 16.237], [3.654, 4.867, 24.601], [2.288, 4.864, 23.125], [4.691, 6.596, 20.675], [4.152, 6.802, 18.78], [0.845, 4.861, 24.647], [3.654, 1.364, 24.599], [8.904, 4.862, 24.598], [1.176, 6.612, 22.836], [8.417, 4.295, 13.222], [8.954, 3.111, 22.639], [6.097, 8.36, 24.645], [4.038, 7.763, 16.5], [6.426, 3.11, 22.836], [1.709, 0.112, 15.628], [4.952, 10.11, 24.226], [9.738, 9.879, 20.686], [2.574, 5.139, 20.917], [6.096, 1.36, 24.648], [8.952, 6.021, 18.438], [1.175, 3.111, 22.838], [1.175, 10.112, 22.837], [7.539, 4.86, 23.121], [6.531, 6.818, 19.516], [2.288, 1.362, 23.125], [7.809, 2.322, 17.108], [7.792, 4.715, 20.974], [7.538, 8.361, 23.122], [3.234, 9.887, 20.299], [2.574, 1.35, 21.063], [7.24, 1.39, 21.074], [3.703, 10.112, 22.641], [4.952, 6.61, 24.225], [6.424, 6.61, 22.834], [3.704, 6.613, 22.641], [5.093, 4.548, 20.678], [6.423, 6.336, 16.518], [0.846, 8.361, 24.649], [6.666, 4.049, 18.061], [5.734, 9.457, 18.175], [6.599, 3.207, 19.865], [3.054, 9.966, 18.317], [10.208, 1.376, 21.119], [0.846, 1.36, 24.649], [1.238, 2.95, 19.808], [6.096, 4.859, 24.647], [4.759, 0.626, 19.98], [7.805, 8.506, 21.06], [4.154, 0.025, 15.785], [8.978, 1.905, 15.185], [3.058, 6.047, 16.95], [5.692, 2.344, 16.568], [9.38, 6.855, 15.461], [1.186, 8.138, 15.357], [8.625, 2.974, 19.111], [2.938, 8.993, 15.395], [10.2, 2.09, 12.677], [8.285, 5.924, 16.73], [7.783, 8.129, 17.445], [2.944, 1.02, 15.876], [9.761, 1.099, 17.513], [9.317, 9.483, 15.211], [4.534, 2.849, 18.912], [5.252, 3.609, 17.448], [1.604, 5.294, 14.097], [2.787, 1.746, 17.193], [0.68, 4.133, 14.486], [6.395, 2.842, 12.284], [9.667, 3.217, 14.09], [8.826, 9.756, 17.266], [0.084, 9.174, 17.529], [8.442, 10.056, 19.229], [1.616, 6.113, 18.195], [5.837, 7.605, 17.871], [2.85, 7.296, 12.696], [1.108, 1.441, 20.398], [1.04, 10.442, 19.731], [8.446, 0.365, 14.711], [10.305, 5.31, 20.628], [10.203, 8.011, 13.175], [8.574, 4.172, 16.153]]}, "structure_after_r2SCAN": {"cell_angstrom": [10.5, 10.5, 30.0], "elements": "O Si O Si O O O O O O Si O Si O O O O Si O Si O O O Si O O Si O O O O Si Si Si O O Si O Si O O O O O O O Si Si Si O Si O Si Si O Si O O O O Si O Si Si O O O O O O Si O O Hf O O Hf Hf Hf Hf O Hf O O Hf O Hf Hf Hf Hf O Hf O O O Hf O O Hf Hf O O O O O O O O O O O Hf Hf O O O O O Hf O Hf Hf O Hf Hf O O O Hf O O O O O O O Hf O O O O O O O O O Nb O O O O Nb O Nb O Be O O O Be Be O O O Nb Nb O O O Nb Be Be O Be O O O", "tags": "011100111010010010100100011001100000111000110001110100000111101111111011211212222112122221111221122112222122121211212221211211122221121111121211111111111111111111111111111111111", "positions_angstrom": [[3.092, 1.121, 7.717], [0.21, 8.577, 11.64], [5.281, 6.084, 9.952], [5.767, 9.348, 10.909], [2.183, 6.984, 5.926], [3.866, 6.94, 7.966], [1.788, 2.192, 9.731], [10.16, 7.735, 10.395], [4.212, 2.396, 10.944], [9.058, 6.115, 8.635], [2.696, 9.802, 10.876], [5.565, 9.463, 7.559], [1.804, 0.98, 8.682], [0.349, 5.236, 10.395], [3.583, 2.873, 5.903], [0.832, 9.074, 6.564], [8.85, 1.454, 10.481], [8.568, 6.41, 7.125], [1.946, 10.079, 9.479], [7.041, 9.083, 8.12], [3.903, 4.361, 8.2], [2.588, 5.715, 15.124], [1.005, 6.893, 8.237], [4.42, 4.039, 6.686], [9.868, 6.897, 6.235], [6.078, 8.031, 11.771], [5.712, 1.857, 11.175], [9.535, 0.22, 5.556], [8.294, 2.97, 8.185], [2.55, 0.69, 11.761], [3.46, 8.532, 13.526], [8.001, 0.454, 6.089], [0.483, 0.132, 6.291], [3.167, 1.306, 6.112], [6.786, 10.088, 5.351], [8.024, 4.979, 6.502], [1.737, 5.084, 11.241], [6.554, 5.532, 12.163], [7.331, 4.16, 12.032], [7.524, 7.674, 7.366], [7.779, 2.079, 5.91], [0.487, 0.898, 7.738], [6.856, 9.177, 9.707], [4.295, 4.558, 16.942], [7.997, 10.326, 7.618], [5.934, 3.531, 6.892], [3.774, 6.914, 6.322], [7.976, 2.591, 9.717], [2.628, 2.213, 11.118], [1.892, 8.528, 11.578], [7.532, 3.424, 6.834], [4.09, 6.426, 12.279], [3.947, 5.738, 9.073], [5.308, 9.598, 5.962], [4.627, 8.132, 5.61], [0.841, 7.464, 6.713], [4.285, 0.281, 5.544], [6.442, 2.056, 9.744], [4.176, 9.285, 10.524], [10.343, 10.125, 11.482], [9.359, 0.846, 11.914], [4.343, 5.45, 5.858], [10.425, 6.469, 9.41], [5.466, 6.531, 11.535], [8.048, 3.96, 10.596], [1.703, 6.005, 12.611], [2.072, 3.581, 11.798], [2.756, 5.63, 10.131], [8.352, 0.365, 13.045], [1.712, 0.873, 5.479], [10.338, 8.118, 14.666], [5.864, 0.306, 11.613], [3.847, 3.046, 22.432], [8.686, 6.524, 20.173], [10.387, 7.834, 20.147], [9.048, 8.293, 24.387], [1.41, 6.475, 19.892], [10.344, 3.042, 24.015], [2.433, 8.294, 22.914], [5.096, 3.042, 24.017], [6.568, 10.042, 22.625], [4.943, 0.864, 17.554], [6.848, 1.287, 18.451], [9.097, 6.541, 22.429], [6.681, 10.106, 19.968], [9.047, 1.295, 24.387], [10.344, 6.541, 24.015], [10.346, 10.041, 24.016], [7.682, 1.292, 22.911], [9.968, 3.242, 20.401], [2.579, 7.982, 20.731], [3.447, 3.198, 20.21], [5.163, 8.587, 20.506], [9.096, 10.041, 22.43], [3.799, 8.295, 24.39], [1.36, 0.335, 17.464], [7.737, 0.234, 16.101], [3.798, 4.799, 24.391], [2.432, 4.795, 22.915], [4.852, 6.527, 20.482], [4.314, 6.751, 18.593], [0.989, 4.792, 24.437], [3.798, 1.295, 24.39], [9.048, 4.794, 24.388], [1.319, 6.544, 22.626], [8.46, 4.26, 13.188], [9.098, 3.042, 22.429], [6.241, 8.291, 24.435], [4.239, 7.672, 16.304], [6.57, 3.042, 22.626], [1.896, 0.052, 15.437], [5.096, 10.041, 24.016], [9.926, 9.819, 20.496], [2.719, 5.067, 20.716], [6.24, 1.292, 24.438], [9.153, 5.931, 18.271], [1.319, 3.042, 22.628], [1.319, 10.044, 22.627], [7.683, 4.792, 22.912], [6.682, 6.724, 19.336], [2.431, 1.293, 22.916], [7.998, 2.253, 16.951], [7.936, 4.649, 20.774], [7.682, 8.293, 22.912], [3.398, 9.804, 20.078], [2.745, 1.285, 20.854], [7.394, 1.326, 20.875], [3.847, 10.043, 22.432], [5.095, 6.541, 24.015], [6.568, 6.542, 22.625], [3.848, 6.545, 22.431], [5.239, 4.477, 20.484], [6.62, 6.262, 16.367], [0.99, 8.292, 24.439], [6.847, 3.97, 17.888], [5.92, 9.38, 17.978], [6.752, 3.144, 19.683], [3.228, 9.853, 18.096], [10.407, 1.308, 20.941], [0.99, 1.291, 24.439], [1.402, 2.87, 19.582], [6.24, 4.791, 24.437], [4.921, 0.526, 19.765], [7.947, 8.435, 20.855], [4.337, -0.021, 15.594], [9.116, 1.826, 15.072], [3.241, 5.977, 16.789], [5.877, 2.28, 16.379], [9.59, 6.814, 15.338], [1.39, 8.083, 15.137], [8.804, 2.888, 18.927], [3.145, 8.947, 15.212], [10.252, 2.084, 12.577], [8.488, 5.872, 16.567], [7.976, 8.04, 17.308], [3.115, 0.958, 15.691], [9.947, 1.019, 17.356], [9.506, 9.454, 15.071], [4.716, 2.757, 18.742], [5.436, 3.535, 17.269], [1.696, 5.252, 14.001], [2.97, 1.674, 17.017], [0.794, 4.075, 14.377], [6.404, 2.837, 12.275], [9.751, 3.203, 14.016], [9.009, 9.674, 17.104], [0.275, 9.095, 17.334], [8.628, 10.012, 19.064], [1.785, 6.048, 18.012], [5.994, 7.53, 17.682], [2.904, 7.273, 12.599], [1.289, 1.372, 20.186], [1.22, 10.373, 19.533], [8.577, 0.307, 14.593], [10.461, 5.233, 20.456], [10.249, 7.973, 13.053], [8.772, 4.117, 15.993]]}, "run_times": ["melt and quench of 2 cells with the learned potential PET-MAD, 64 runs (177 atoms): 2,100 to 5,420 s each on 4 vCPUs (AMD EPYC, Intel Xeon).", "r²SCAN relaxation, 127 runs (177 atoms): 115 to 738 s each on 16 vCPUs (AMD EPYC, Intel Xeon).", "HSE06 single point, 4 runs (177 atoms): 435 to 541 s each on 16 vCPUs (AMD EPYC)."]}